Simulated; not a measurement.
{"formula": "BaMn2P2", "space_group": "I4/mmm", "property": "sound speeds, the Debye temperature, and rough estimates of the thermal conductivity", "method": {"name": "Christoffel's equation for sound, starting from the crystal as relaxed in PBE", "program": "dft", "run_in": "PBE", "by_quantity": ["Debye temperature, longitudinal speed of sound, transverse speed of sound: PBE, from the elastic constants"], "in_general": "The elastic constants, from strained cells in the ground state's own method, give the speeds and the Debye temperature. Cahill's model gives the conductivity of a glass, and Slack's formula a rough one for the crystal, with no scattering calculated and the anharmonicity guessed from Poisson's ratio. In our test on 51 measured crystals, with r²SCAN's elastic constants, Slack's was typically off by a factor of 2.6, either way. The ground state's own program gives the stresses. Our own scripts fit the elastic constants to them, and apply the published formulas."}, "values": {"longitudinal_sound_speed_of_a_polycrystal_in_km/s": 4.52, "shear_sound_speed_of_a_polycrystal_in_km/s": 2.74, "Debye_mean_of_the_sound_speeds_in_km/s": 3.01, "highest_sound_speed_in_any_direction_in_km/s": 4.77, "lowest_sound_speed_in_any_direction_in_km/s": 2.59, "acoustic_impedance_of_a_polycrystal_in_MRayl": 23.2, "Debye_temperature_from_the_elastic_constants_in_K": 330, "least_lattice_thermal_conductivity_at_300_K_by_Cahill's_model_in_W/(m_K)": 0.7, "lattice_thermal_conductivity_at_300_K_by_Slack's_formula_in_W/(m_K)": null}, "structure": {"cell": {"a": 3.946, "c": 12.84}, "sites": [["Ba", "2a", 0, 0, 0], ["Mn", "4d", 0, 0.5, 0.25], ["P", "4e", 0, 0, 0.351]], "relaxed_in": "PBE", "starting_structure": "a measured one from the Crystallography Open Database"}, "notes_on_the_results": {"notes": ["Sound, from the elastic constants by the DFT code's PBE: in a polycrystal 4.52 km/s lengthwise and 2.74 in shear, from a bulk modulus of 53.9 GPa, a shear modulus of 38.4 GPa and a density of 5.13 g/cm³. Its acoustic impedance is 23.2 MRayl.", "The three waves' speeds in km/s are 4.77, 3.03 and 2.59 along a; 4.13, 2.59 and 2.59 along c. Over all directions they range from 2.59 to 4.77.", "Debye temperature: 330 K, from a mean speed of 3.01 km/s, which is over the single crystal's directions and weights the slowest waves most.", "Cahill's model gives 0.70 W/(m K) at 300 K for the conductivity that its lattice would have as a glass, which is roughly the least that it could have.", "In PBE it is a metal, whose electrons carry and scatter heat, so Slack's estimate is left out."]}, "run_times": {"this_calculation": ["PBE relaxation in a fixed cell for the elastic constants, 5 runs (5 atoms, 17×17×17 k-mesh, spin-polarised): from 61 s (3 steps) to 3.8 min (5 steps) on 16 vCPUs, summing to 11 min."]}}